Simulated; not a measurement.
{"formula": "Sr8AuSb5", "space_group": "I-4", "property": "refractive index and optical absorption", "method": {"name": "r²SCAN with spin–orbit coupling, by independent particles, with the shift that would give HSE06's gap without the coupling, and without excitons, local fields or phonons", "program": "dft", "known_error": "In our tests it missed 15 measured gaps of compounds of Tl, Pb or Bi by 0.4 eV on average, mostly too low, and eight refractive indices were 4% too high."}, "notes": ["Each transition is smeared by 0.1 eV, which limits how well an onset is placed.", "The onsets share the error of HSE06's gap. In our tests on 150 semiconductors to which it gave 1 to 4 eV, HSE06 missed the measured gap by 0.3 eV on average, and was up to about 1 eV too narrow in ionic ones.", "The remaining notes are on the crystal's structure and ground state.", "Without spin–orbit coupling, a narrow gap in r²SCAN+rVV10 of a compound of Sb, Te, Hg or Tl can be too wide as well as too narrow.", "With spin–orbit coupling a gap in r²SCAN+rVV10 is usually too narrow, so it needn't be nearer the real one than the gap without."], "values": {"refractive_index_at_long_wavelengths": 3.22, "electronic_permittivity": 10.4, "refractive_index_at_589_nm": 3.35, "refractive_index_at_589_nm_by_polarisation": {"across c": 3.43, "along c": 3.18}, "birefringence_at_long_wavelengths": 0.133, "birefringence_at_589_nm": 0.258, "abbe_number": null, "onset_of_direct_absorption_at_1_per_μm_eV": 1.08, "onset_above_band_gap_eV": 0.14, "onset_of_direct_absorption_at_10_per_μm_eV": 1.49, "direct_absorption_at_589_nm_per_μm": 28, "efficiency_of_an_ideal_solar_cell_0.5_μm_thick_by_direct_absorption_percent": 26.3}, "structure": {"cell": {"a": 9.911, "c": 9.913}, "sites": [["Sr", "8g", 0.0721, 0.328, 0.9507], ["Sr", "8g", 0.0756, 0.1824, 0.3136], ["Au", "2a", 0, 0, 0], ["Sb", "2c", 0, 0.5, 0.25], ["Sb", "8g", 0.1309, 0.2505, 0.6319]], "relaxed_in": "r²SCAN+rVV10", "starting_structure": "a guess, made by putting other elements into another crystal's structure, and relaxing or resizing it with learned potentials"}, "ground_state": {"method": "r²SCAN+rVV10", "program": "dft", "energy_above_hull_meV_per_atom": 0, "magnetic_order": "none"}, "notes_on_the_results": {"notes": ["Every transition is moved up by 0.23 eV, which without the coupling would make the least direct gap 1.40 eV, as in HSE06. The coupling narrows r²SCAN's least direct gap by 0.33 eV, to 0.83 eV, which the shift makes 1.07 eV. It narrows r²SCAN's band gap by 0.29 eV, and the same change turns the 1.23 eV in HSE06 into 0.94 eV.", "The polarisations' onsets lie close together: their spread, from where one reaches 1 per μm to where all do, is 0.04 eV.", "Up to 8 eV, the mean ε₂, smoothed by 0.1 eV, has peaks of 12 at 2.9 eV and 8.3 at 5.0 eV.", "Light of 589 nm lies above the direct gap, so the index there is the real part of a complex one, which we haven't tested and which can change fast with the wavelength. The mean index doesn't rise from 656 nm to 486, where it is 3.68 and 3.49, so it has no Abbe number.", "Sunlight (AM1.5G) offers 51.5 mA/cm² above the band gap of 0.94 eV, of which a film 500 nm thick on a mirror, with no reflection at its front, absorbs 44.3 by direct transitions. With only the radiative loss of a perfect absorber with that gap, a film's efficiency would be 26.3%.", "Without the coupling, by the same functional and shift, absorption would reach 1 per μm at 1.40 eV, which is 0.17 eV above its band gap of 1.23 eV; at 589 nm the absorption would be 23 per μm and the index 3.57; a film's efficiency would be 28.3%."]}, "run_times": {"this_property": ["r²SCAN single point, 2 runs (14 atoms): 11 s (3×3×3 k-mesh) and 28 s (96 k-points) on 4 vCPUs (AMD EPYC).", "r²SCAN single point with band energies, 3 runs (14 atoms, 3×3×3 k-mesh): from 13 s (bands at 35 k-points) to 20 s (bands at 61 k-points) on 16 vCPUs (AMD EPYC), summing to 52 s.", "HSE06 single point with band energies (14 atoms, 32 k-points, bands at 2 k-points): 58 s on 16 vCPUs (Intel Xeon).", "r²SCAN+SOC single point with band energies (14 atoms, 3×3×3 k-mesh, with a search for the band edges over many further k-points): 21 s on 16 vCPUs (AMD EPYC).", "r²SCAN+SOC single point with independent-particle optics (14 atoms, 108 k-points, 864-point k-mesh for the optics, 420 bands): 9.2 min on 16 vCPUs (AMD EPYC).", "r²SCAN single point with independent-particle optics (14 atoms, 108 k-points, 864-point k-mesh for the optics, 210 bands): 1.7 min on 16 vCPUs (AMD EPYC).", "r²SCAN single point with independent-particle optics (14 atoms, 32 k-points, 210 bands, k·p interpolation between the k-points): 63 s on 4 vCPUs (AMD EPYC).", "Together these used 3.6 vCPU-hours."]}}